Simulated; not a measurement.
{"formula": "LiBC2O4F2·2H2O", "space_group": "P2_1/c", "property": "relaxed structure and formation energy", "method": {"name": "r²SCAN+rVV10", "program": "dft", "known_error": "On molecular and organic crystals with hydrogen in our tests, none with a Hubbard U, it put 14 formation energies 0.1 eV per atom below their measured enthalpies, and made volumes 5% too small, on average. Its competing phases and elements may have used any of our builds. Put on one zero, their energies agreed within 0.13 meV per atom in nine of ten, but about one magnetic run in fifty ended in another state."}, "notes": ["The hull is built from a list of measured and predicted phases of these elements, in the same method. Most of those were relaxed by a learned potential and then loosely by DFT, which in a few left the potential's cell as it was.", "The formation energy leaves out zero-point energy, which matters with so much hydrogen.", "A label such as H1 counts that element's sites, in the structure's order.", "Our list of phases has no other structure of this formula, so none was compared.", "The gap in r²SCAN+rVV10 is typically 20 to 30% too narrow, by our tests."], "values": {"formation_energy_eV_per_atom": -1.679, "energy_above_hull_meV_per_atom": 56, "cohesive_energy_eV_per_atom": 4.9, "band_gap_eV": 3.76, "gap_is_direct": true, "least_direct_gap_eV": 3.76, "density_g_per_cm3": 1.98, "volume_Å3_per_atom": 9.43, "magnetic_order": "none", "dimensions_of_bonding": 1, "is_polar": false, "nearest_neighbours_Å": {"H–O": 0.97, "C–O": 1.21, "B–F": 1.37, "Li–O": 2.02}, "neighbours": {"Li": "6 O at 2.02 to 2.17 Å [LiO₆ octahedron, angles 79 to 106°]", "H1 and H3": "1 O at 0.97 to 0.98 Å, facing 1 O at 1.82 to 1.96 Å (O–H···O 164 to 167°)", "H2 and H4": "1 O at 0.97 Å, facing 1 F at 1.84 to 1.89 Å (O–H···F 142 to 163°)", "B": "2 F at 1.37 and 1.38 Å and 2 O at 1.50 and 1.51 Å", "C1 and C2": "2 O at 1.21 to 1.31 Å (126 to 127° apart) and 1 C at 1.54 Å", "O1": "1 C at 1.21 Å and 2 Li at 2.14 and 2.17 Å", "O2": "1 C at 1.21 Å", "O3 and O5": "1 C at 1.31 Å and 1 B at 1.50 to 1.51 Å (C–O–B 110°)", "O4 and O6": "2 H at 0.97 to 0.98 Å (106 to 107° apart) and 2 Li at 2.02 to 2.07 Å (Li–O–Li 80 to 82°)", "F1 and F2": "1 B at 1.37 to 1.38 Å"}, "shortest_distances_of_other_pairs_Å": {"Li–Li": 2.65}, "lowest_mixture_of_other_formulas": [{"formula": "H3BO3", "space_group": "P3_2", "share_of_atoms": 0.292, "formation_energy_eV_per_atom": -1.633, "structure_is_from": "the Materials Project"}, {"formula": "CO2", "space_group": "Pa-3", "share_of_atoms": 0.281, "formation_energy_eV_per_atom": -1.384, "structure_is_from": "the Materials Project"}, {"formula": "H2BOF3·H2O", "space_group": "P2_1/c", "share_of_atoms": 0.208, "formation_energy_eV_per_atom": -1.934, "structure_is_from": "the Materials Project"}, {"formula": "LiF", "space_group": "Fm-3m", "share_of_atoms": 0.125, "formation_energy_eV_per_atom": -3.201, "structure_is_from": "the Materials Project"}, {"formula": "H2O", "space_group": "R-3", "share_of_atoms": 0.062, "formation_energy_eV_per_atom": -1.067, "structure_is_from": "the Materials Project"}, {"formula": "C", "share_of_atoms": 0.031}], "energy_above_that_mixture_meV_per_atom": 56}, "structure": {"cell": {"a": 9.473, "b": 12.531, "c": 5.291, "beta": 106.06}, "sites": [["Li", "4e", 0.2028, 0.2488, 0.472], ["H", "4e", 0.0993, 0.0932, 0.184], ["H", "4e", 0.2649, 0.0725, 0.2174], ["H", "4e", 0.3396, 0.0951, 0.7714], ["H", "4e", 0.4406, 0.1945, 0.8485], ["B", "4e", 0.3326, 0.6181, 0.9694], ["C", "4e", 0.0904, 0.6576, 0.9351], ["C", "4e", 0.1475, 0.5778, 0.1614], ["O", "4e", 0.0335, 0.1923, 0.6344], ["O", "4e", 0.079, 0.5434, 0.3055], ["O", "4e", 0.1969, 0.679, 0.8303], ["O", "4e", 0.1944, 0.1285, 0.2152], ["O", "4e", 0.2828, 0.5522, 0.1671], ["O", "4e", 0.3392, 0.1719, 0.7933], ["F", "4e", 0.3772, 0.5537, 0.7948], ["F", "4e", 0.4424, 0.686, 0.0995]], "relaxed_in": "r²SCAN+rVV10", "before_relaxation": {"source": "a calculated one from the Materials Project", "space_group": "P2_1/c", "cell": {"a": 9.631, "b": 13.079, "c": 5.686, "beta": 105.68}, "sites": [["Li", "4e", 0.2024, 0.2486, 0.452], ["H", "4e", 0.1031, 0.0988, 0.1774], ["H", "4e", 0.2688, 0.0788, 0.2189], ["H", "4e", 0.3368, 0.1013, 0.7589], ["H", "4e", 0.4378, 0.1981, 0.8173], ["B", "4e", 0.3236, 0.6183, 0.9824], ["C", "4e", 0.0856, 0.6588, 0.955], ["C", "4e", 0.1399, 0.5805, 0.1631], ["O", "4e", 0.0366, 0.1937, 0.6088], ["O", "4e", 0.07, 0.5469, 0.2964], ["O", "4e", 0.191, 0.6789, 0.8551], ["O", "4e", 0.1967, 0.1332, 0.1951], ["O", "4e", 0.2736, 0.5542, 0.1672], ["O", "4e", 0.3371, 0.176, 0.7688], ["F", "4e", 0.3657, 0.5551, 0.8165], ["F", "4e", 0.4343, 0.6837, 0.1023]]}}, "notes_on_the_results": {"notes": ["DFT reaches this structure both by itself and after a learned potential has taken the relaxation's first steps. No distortion of lower symmetry was looked for, except any that an order of spins or orbitals brings, so the crystal may be unstable against one.", "Through its 6 O, Li shares faces with 2 Li. Through its 2 O and 2 F, B shares no corner. That count leaves out C.", "The strongest bonds, judged by their lengths, form chains, and the shortest contact between those is H–F at 1.84 Å. Between atoms other than H it is O–F at 2.67 Å.", "The formation energy is relative to bcc Li, H₂ molecules, α-rhombohedral B, graphite, O₂ molecules and F₂ molecules.", "The relaxed crystal is itself among the listed phases, one from the Materials Project, and the Materials Project or the COD lists a sample in its space group.", "No moments survive from a start with parallel spins.", "The band gap is direct, at the zone-boundary point k = (0.5, 0, 0). Here k is in the reciprocal axes of the conventional cell."]}, "run_times": {"relaxation_and_ground_state": ["The learned potential PET-MAD, first guess at the structure, which DFT may not use (64 atoms): 31 s on 4 vCPUs (AMD EPYC).", "r²SCAN+rVV10 single point, 2 runs (64 atoms, spin-polarised): 14 s (16 k-points) and 14 s (20 k-points) on 16 vCPUs (AMD EPYC).", "r²SCAN+rVV10 relaxation, 4 runs (64 atoms): from 9 s (12 k-points, 2 steps) to 31 s (16 k-points, 12 steps) on 16 vCPUs (AMD EPYC), summing to 85 s.", "r²SCAN+rVV10 single point with band energies, 3 runs (64 atoms, 16 k-points): from 14 s (bands at 10 k-points) to 25 s (bands at 75 k-points) on 16 vCPUs (AMD EPYC), summing to 60 s.", "Together these used 48 vCPU-minutes."]}}